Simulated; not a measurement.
{"formula": "Rb2HgZnF6", "space_group": "Fm-3m", "property": "orbital make-up of the electronic states", "method": {"name": "r²SCAN, with Löwdin's projections of the states", "program": "our DFT code", "known_error": "In our tests on 61 crystals, our DFT code and VASP agreed within 0.05 eV on a centre and 1 point on a share nine times in ten, but another choice of orbitals often changes a share by 10 to 60% of itself, and typically moves a centre by 0.1 eV, or by 0.3 for an early metal's d and 0.7 for a metal's p."}, "notes": ["Our DFT code projects the states on free atoms' orbitals, made orthogonal by Löwdin's method, and our own script averages over energy, so counts and shares are approximate.", "A shell's centre is the mean energy of the middle 80% of its filled states, over all its element's atoms, and its marks are the means around their 10% and 90% points. Its count includes its share of the bonds, so a formally empty shell has one too.", "What a shell has below the lowest energy that is counted, as in the 2s bands of N, O and F, is left out, so its count can be short.", "In our tests against measurement (in arXiv:1505.05245 and arXiv:2007.11150), r²SCAN put the d states of Zn and Cd 1.6 to 3.2 eV too high.", "Energies are from the valence-band top, and states are counted down to −12 eV, or −17 for Rb 4p, Hg 5d and Zn 3d. A shell may have gaps between its marks, so its centre is a mean and needn't be a level. Weight in a distant band can pull a mark far out, and the centre too.", "The shares of the highest filled and the lowest empty state are means over any states that are degenerate with them. Those within 0.3 eV can differ, since a flatter band nearby can outweigh that state.", "These states are calculated without spin–orbit coupling, which would split Hg 5d and Rb 4p.", "The remaining notes are on the crystal's structure and ground state.", "The gap of a halide in r²SCAN is typically 25 to 35% too narrow, by our tests."], "caution": "Some of these results are doubtful; see the notes after them.", "values": {"filled_shells": {"Rb 4p": {"electrons_per_atom": 6.0, "centre_eV": -8.46, "lower_mark_eV": -8.6, "upper_mark_eV": -8.3}, "Hg 5d": {"electrons_per_atom": 9.9, "centre_eV": -4.37, "lower_mark_eV": -5.9, "upper_mark_eV": -1.6}, "Zn 3d": {"electrons_per_atom": 9.9, "centre_eV": -3.45, "lower_mark_eV": -5.0, "upper_mark_eV": -1.5}, "F 2p": {"electrons_per_atom": 5.8, "centre_eV": -2.73, "lower_mark_eV": -5.2, "upper_mark_eV": -1.6}}, "shares_within_0.3_eV_of_the_valence_band_top_percent": {"F 2p": 61, "Zn 3d": 20, "Hg 5d": 18, "the rest": 1}, "shares_within_0.3_eV_of_the_conduction_band_bottom_percent": {"F 2p": 7, "the rest": 93}, "shares_of_the_highest_filled_state_percent": {"F 2p": 61, "Zn 3d": 20, "Hg 5d": 18}, "shares_of_the_lowest_empty_state_percent": {"F 2p": 4, "the rest": 96}}, "structure": {"cell": {"a": 8.624}, "sites": [["Rb", "8c", 0.25, 0.25, 0.25], ["Hg", "4a", 0, 0, 0], ["Zn", "4b", 0.5, 0.5, 0.5], ["F", "24e", 0.2655, 0, 0]], "relaxed_in": "r²SCAN", "starting_structure": "a calculated one from the Alexandria database"}, "ground_state": {"method": "r²SCAN", "program": "our DFT code", "energy_above_hull_meV_per_atom": 0, "magnetic_order": "none"}, "notes_on_the_results": {"notes": ["The highest energy at which Rb 4p holds most of the states is −8.28 eV, and the next band begins 2.00 eV above that.", "The rest of the states lies in shells that aren't named, such as most elements' outer s, or in no orbital, as between the atoms. At the conduction-band bottom it is so large that the named shells are a poor description. Most metals' empty p shells aren't projected on, so their neighbours' counts and shares take in part of that weight."]}, "run_times": {"this_property": ["Our DFT code, r²SCAN single point with density of states (10 atoms, 5×5×5 k-mesh, 11×11×11 k-mesh for the density of states): 11 s on 16 vCPUs (Intel Xeon)."]}}